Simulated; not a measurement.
{"formula": "BaSrCa2In4", "space_group": "R-3m", "property": "electric field gradients and quadrupole couplings", "method": {"name": "r²SCAN", "program": "dft", "known_error": "In our tests on 74 crystals, 83 quadrupole couplings of various elements lay typically 10% from the measured ones, and within 25% four times in five, though small ones can be far off."}, "notes": ["The gradients are for atoms at rest. Vzz is the tensor's principal value of largest size. A coupling is the size of eQVzz/h, for the isotope's tabulated quadrupole moment Q (Stone, IAEA, INDC(NDS)-0833, 2021). A site's number counts its element's sites in the structure's order.", "Spin–orbit coupling is left out, which can move the gradients at and beside In. In our tests it moved some heavy elements' by next to nothing, and Bi's in Bi₂Se₃ by over half."], "caution": "Some of these results are doubtful; see the notes after them.", "values": {"sites": {"Ba": {"Vzz_1e21_V_per_m2": -0.2, "asymmetry": 0.0, "isotope": "137Ba", "quadrupole_coupling_size_MHz": 1.15, "highest_NQR_line_MHz": 0.577}, "Sr": {"Vzz_1e21_V_per_m2": -0.18, "asymmetry": 0.0, "isotope": "87Sr", "quadrupole_coupling_size_MHz": 1.34, "highest_NQR_line_MHz": 0.223}, "Ca": {"Vzz_1e21_V_per_m2": 0.06, "asymmetry": 0.0, "isotope": "43Ca", "quadrupole_coupling_size_MHz": 0.057, "highest_NQR_line_MHz": 0.012}, "In1": {"Vzz_1e21_V_per_m2": 0.09, "asymmetry": 0.0, "Vzz_axis": "along c (along its bonds to Ba and Ca)", "isotope": "115In", "quadrupole_coupling_size_MHz": 1.61, "highest_NQR_line_MHz": 0.268}, "In2": {"Vzz_1e21_V_per_m2": -0.05, "asymmetry": 0.0, "Vzz_axis": "along c (along its bonds to Ca and Sr)", "isotope": "115In", "quadrupole_coupling_size_MHz": 1.01, "highest_NQR_line_MHz": 0.169}}}, "structure": {"cell": {"a": 5.671, "c": 27.746}, "sites": [["Ba", "3a", 0, 0, 0], ["Sr", "3b", 0, 0, 0.5], ["Ca", "6c", 0, 0, 0.2495], ["In", "6c", 0, 0, 0.1266], ["In", "6c", 0, 0, 0.3775]], "relaxed_in": "r²SCAN", "starting_structure": "a calculated one from the Alexandria database"}, "ground_state": {"method": "r²SCAN", "program": "dft", "energy_above_hull_meV_per_atom": 52, "magnetic_order": "none"}, "notes_on_the_results": {"notes": ["At In1, a coarser mesh of k-points changes the gradient by 25%.", "By Löwdin's projections, In1's p orbital along the axis of Vzz holds 0.71 electrons, and the two across it 0.74 each on average; In2's p orbital along the axis of Vzz holds 0.73 electrons, and the two across it 0.71 each on average. These counts move charge from anions to cations, so they compare only between sites with like neighbours, and to about 0.03 electron. In our tests an imbalance of under 0.2 electron followed the gradient poorly.", "At Ba, Sr and Ca, a coarser mesh of k-points may change the gradient by up to a quarter, or by 0.04 × 10²¹ V/m² where it is small."]}, "run_times": {"this_property": ["r²SCAN single point with electric field gradients, 2 runs (8 atoms): 9 s (864 k-points) and 15 s (1,728 k-points) on 16 vCPUs (AMD EPYC).", "r²SCAN single point (8 atoms, 392 k-points): 22 s on 4 vCPUs (AMD EPYC).", "Together these used 7.9 vCPU-minutes."]}}